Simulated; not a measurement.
{"material": "TaPd₃ on 3C-SiC(001)", "family": "contacts to silicon carbide", "design": {"semiconductor": "3C-SiC", "face": "(001)", "contact": "TaPd3"}, "name": "TaPd₃ on 3C-SiC(001)", "semiconductor": "3C-SiC", "semiconductor_face": "(001)", "contact": "TaPd3", "contact_structure": "relaxed from COD 1523443", "contact_space_group": "I4/mmm", "spin": "none, so any magnetic order is left out", "terminating_element": null, "segregated_element": null, "method": "Periodic cells of alternating semiconductor and contact, each with two interfaces and its own orientation of the contact, which takes the strain. The learned potential PET-MAD chose each cell's endings and arrangement. Our DFT code then relaxed all but the semiconductor's middle in r²SCAN (PAW, 480 eV). A barrier joins r²SCAN's Fermi level to the bulk's HSE06 band edges through the electrostatic potential in that middle, with spin–orbit coupling in the valence edge. It and the interface energy are means of the cell's two interfaces. The interface energy is against the bulk semiconductor and the strained contact, whose strain energy is the learned potential's, at the chemical potentials given, which are in the middle of any range that is left free, and against the pure element for any added atoms. That with no reservoir has each cell at the potentials that favour it least, of those that the two crystals allow. A relaxation has settled once its forces are under 0.12 eV/Å and the next step promises under 0.03 eV, or once they are under 0.35 eV/Å and two steps have gained under 0.03 eV.", "check_against_measurements": {"summary": "This method failed its comparison with measurements on such contacts. Against 8 published barriers of cleanly laid or reacted contacts on bare 6H-SiC, it was 0.39 eV off (root mean square), and 0.18 eV too high on average. Seven more, on oxygen-covered 3C-SiC, were 0.71 eV too low. Over all 15, the difference between two contacts was 0.51 eV off, which is worse than the 0.41 eV of predicting none, and had the right sign in only 12 of 23 pairs that differ by 0.2 eV or more. Most compounds, and interface energies, are unchecked. The calculated gaps are 0.11 to 0.14 eV under the measured ones in Hara's thesis (Kyoto University). So these values are this method's, and aren't known to be a real contact's.", "properties": {}}, "notes": ["with one cell, the barrier is that of the arrangement found, and another search could give a different one", "every interface is clean and at 0 K; the search lets the outer 3 to 4 Å of each crystal mix, which for a reactive metal can take up most or all of the contact, as that may be only 11 Å thick", "the search is short and can miss the lowest arrangement, and the barriers have no image lowering or band bending", "the k-mesh is shifted to leave out the zone's centre, so states at a band's very edge aren't sampled; a negative barrier means that the Fermi level lies in the band, and its size is rough", "VASP supplied the band edges' small steps from the k-mesh to the true extrema, and the spin–orbit shift"], "electron_barrier_eV": 0.74, "hole_barrier_eV": 1.48, "hse06_band_gap_eV": 2.22, "interface_energy_J_per_m2": 1.34, "interface_energy_with_no_reservoir_J_per_m2": 1.99, "values_are": "means over the cells", "cells_without_a_result": 0, "barrier_standard_error_eV": 0.27, "barrier_standard_error_is": "from the 0.27 eV by which such a contact's cells usually scatter", "chemical_potentials_against_the_elements_eV": {"Si": -0.36, "C": -0.36, "Ta": -0.98, "Pd": -0.33}, "cells": [{"contact_face": "(001)", "contact_strains_percent": [-0.0, -0.0], "area_angstrom2": 75.8, "formula": "C72Pd55Si80Ta15", "electron_barrier_eV": 0.74, "hole_barrier_eV": 1.48, "interface_energy_J_per_m2": 1.34, "k_mesh": [4, 4, 1], "largest_force_eV_per_angstrom": 0.116, "relaxation_settled": true, "thickest_mixed_layer_angstrom": 0.0, "contact_atoms": 70, "contact_atoms_over_3.6_angstrom_from_the_semiconductors": 50, "structure_from_the_learned_potential": {"lattice_angstrom": [[6.157, 6.157, 0.0], [-6.157, 6.157, 0.0], [-1.596, 1.289, 35.679]], "species": ["Ta", "Ta", "Ta", "Ta", "Ta", "Pd", "Pd", "Pd", "Pd", "Pd", "Pd", "Pd", "Pd", "Pd", "Pd", "Pd", "Pd", "Pd", "Pd", "Pd", "Si", "Si", "Si", "Si", "Si", "Si", "Si", "Si", "C", "C", "C", "C", "C", "C", "C", "C", "Si", "Si", "Si", "Si", "Si", "Si", "Si", "Si", "C", "C", "C", "C", "C", "C", "C", "C", "Si", "Si", "Si", "Si", "Si", "Si", "Si", "Si", "C", "C", "C", "C", "C", "C", "C", "C", "Si", "Si", "Si", "Si", "Si", "Si", "Si", "Si", "C", "C", "C", "C", "C", "C", "C", "C", "Si", "Si", "Si", "Si", "Si", "Si", "Si", "Si", "C", "C", "C", "C", "C", "C", "C", "C", "Si", "Si", "Si", "Si", "Si", "Si", "Si", "Si", "C", "C", "C", "C", "C", "C", "C", "C", "Si", "Si", "Si", "Si", "Si", "Si", "Si", "Si", "C", "C", "C", "C", "C", "C", "C", "C", "Si", "Si", "Si", "Si", "Si", "Si", "Si", "Si", "C", "C", "C", "C", "C", "C", "C", "C", "Si", "Si", "Si", "Si", "Si", "Si", "Si", "Si", "C", "C", "C", "C", "C", "C", "C", "C", "Si", "Si", "Si", "Si", "Si", "Si", "Si", "Si", "Pd", "Pd", "Pd", "Pd", "Pd", "Pd", "Pd", "Pd", "Pd", "Pd", "Pd", "Pd", "Pd", "Pd", "Pd", "Ta", "Ta", "Ta", "Ta", "Ta", "Pd", "Pd", "Pd", "Pd", "Pd", "Pd", "Pd", "Pd", "Pd", "Pd", "Pd", "Pd", "Pd", "Pd", "Pd", "Ta", "Ta", "Ta", "Ta", "Ta", "Pd", "Pd", "Pd", "Pd", "Pd", "Pd", "Pd", "Pd", "Pd", "Pd"], "cartesian_positions_angstrom": [[-1.62, 1.711, -14.414], [3.336, 4.165, -14.411], [-4.072, 6.662, -14.406], [-0.41, 5.394, -14.4], [0.849, 9.072, -14.393], [-0.38, 11.614, -14.368], [2.027, 6.682, -14.343], [-1.6, 7.875, -14.338], [0.885, 2.88, -14.329], [-2.864, 4.114, -14.332], [1.473, 4.792, -12.514], [-4.756, 4.786, -12.494], [3.887, 6.02, -12.457], [-2.196, 5.962, -12.448], [-1.055, 9.766, -12.408], [-0.924, 3.608, -12.389], [2.763, 8.479, -12.286], [-3.409, 8.35, -12.253], [0.165, 1.107, -12.264], [0.19, 7.34, -12.241], [-1.557, 7.711, -10.508], [4.611, 7.694, -10.452], [1.57, 7.698, -10.352], [1.482, 1.553, -10.341], [-1.875, 4.617, -10.326], [4.287, 4.634, -10.324], [1.87, 4.616, -10.253], [-4.256, 4.616, -10.246], [-1.537, 6.192, -9.298], [-1.549, 9.215, -9.296], [-1.544, 3.057, -9.278], [4.622, 6.176, -9.273], [1.559, 6.179, -9.246], [-4.607, 6.179, -9.244], [1.531, 9.22, -9.238], [1.519, 3.07, -9.237], [-0.007, 6.171, -8.2], [-0.019, 9.237, -8.192], [6.152, 6.161, -8.187], [-0.021, 3.087, -8.179], [-3.075, 9.217, -8.166], [-3.06, 6.183, -8.163], [3.085, 9.218, -8.157], [3.098, 6.176, -8.152], [-0.008, 10.777, -7.096], [-0.008, 4.631, -7.097], [-0.006, 7.702, -7.092], [-3.072, 4.622, -7.09], [3.083, 4.616, -7.087], [-0.005, 1.543, -7.088], [-3.074, 7.7, -7.062], [3.083, 7.698, -7.058], [1.536, 10.776, -6.0], [1.536, 4.62, -5.998], [-1.538, 4.623, -5.991], [-1.538, 10.775, -5.99], [1.533, 7.698, -5.99], [1.534, 1.541, -5.99], [-1.534, 7.698, -5.984], [-1.533, 1.541, -5.981], [-1.537, 3.083, -4.899], [-1.538, 6.158, -4.898], [-4.62, 6.157, -4.904], [1.537, 3.082, -4.903], [1.537, 6.157, -4.903], [1.537, 9.239, -4.904], [-1.537, 9.238, -4.898], [4.619, 6.157, -4.898], [0.0, 0.0, -3.81], [0.0, 3.079, -3.81], [-3.079, 3.079, -3.81], [-3.079, 6.157, -3.81], [3.079, 3.079, -3.81], [3.079, 6.157, -3.81], [0.0, 6.157, -3.81], [0.0, 9.236, -3.81], [0.0, 1.539, -2.721], [0.0, 4.618, -2.721], [-3.079, 4.618, -2.721], [-3.079, 7.696, -2.721], [3.079, 4.618, -2.721], [3.079, 7.696, -2.721], [0.0, 7.696, -2.721], [0.0, 10.775, -2.721], [1.539, 10.775, -1.633], [1.539, 1.539, -1.633], [4.618, 7.696, -1.633], [-1.539, 4.618, -1.633], [-1.539, 7.696, -1.633], [4.618, 4.618, -1.633], [1.539, 4.618, -1.633], [1.539, 7.696, -1.633], [-4.618, 6.157, -0.544], [1.539, 3.079, -0.544], [-1.539, 3.079, -0.544], [-1.539, 6.157, -0.544], [-1.539, 9.236, -0.544], [4.618, 6.157, -0.544], [1.539, 6.157, -0.544], [1.539, 9.236, -0.544], [-3.079, 3.079, 0.544], [-3.079, 6.157, 0.544], [0.0, 0.0, 0.544], [0.0, 3.079, 0.544], [0.0, 6.157, 0.544], [0.0, 9.236, 0.544], [3.079, 3.079, 0.544], [3.079, 6.157, 0.544], [-3.079, 4.618, 1.633], [-3.079, 7.696, 1.633], [0.0, 1.539, 1.633], [0.0, 4.618, 1.633], [0.0, 7.696, 1.633], [0.0, 10.775, 1.633], [3.079, 4.618, 1.633], [3.079, 7.696, 1.633], [4.618, 7.696, 2.721], [-1.539, 4.618, 2.721], [-4.618, 4.618, 2.721], [1.539, 1.539, 2.721], [1.539, 4.618, 2.721], [1.539, 7.696, 2.721], [-1.539, 7.696, 2.721], [4.618, 4.618, 2.721], [-1.539, 3.079, 3.81], [-1.539, 6.157, 3.81], [-4.618, 6.157, 3.81], [1.539, 3.079, 3.81], [1.539, 6.157, 3.81], [1.539, 9.236, 3.81], [-1.539, 9.236, 3.81], [4.618, 6.157, 3.81], [0.0, -0.004, 4.906], [0.002, 3.078, 4.899], [-3.078, 3.082, 4.891], [-3.078, 6.152, 4.898], [3.079, 3.082, 4.894], [3.079, 6.15, 4.898], [0.001, 6.154, 4.907], [-0.002, 9.235, 4.9], [3.08, 7.699, 5.967], [-3.08, 7.701, 5.972], [-3.079, 4.612, 5.995], [0.005, 1.543, 5.995], [3.078, 4.61, 6.0], [-0.0, 7.701, 5.998], [0.002, 4.61, 6.004], [-0.009, 10.766, 6.004], [-1.553, 1.555, 7.06], [1.561, 7.698, 7.066], [-1.561, 7.712, 7.07], [-4.596, 7.697, 7.075], [1.536, 10.753, 7.086], [-1.538, 4.61, 7.094], [1.543, 4.597, 7.1], [4.61, 4.608, 7.108], [1.558, 6.145, 8.146], [-4.603, 6.134, 8.146], [4.601, 6.174, 8.152], [-1.556, 6.165, 8.151], [-1.554, 3.078, 8.181], [1.565, 9.229, 8.185], [-1.569, 9.234, 8.205], [1.562, 3.067, 8.206], [0.006, 6.515, 9.154], [0.008, 0.324, 9.162], [-0.011, 2.738, 9.23], [0.007, 8.896, 9.231], [-3.086, 6.1, 9.249], [3.084, 6.187, 9.256], [3.084, 9.217, 9.36], [-3.088, 9.21, 9.417], [3.465, 4.808, 11.142], [-2.61, 4.779, 11.163], [-3.7, 7.369, 11.156], [2.338, 7.384, 11.19], [1.048, 9.848, 11.297], [1.043, 3.566, 11.313], [-1.309, 8.582, 11.362], [-1.363, 2.346, 11.374], [-0.133, 6.023, 11.402], [6.014, 6.084, 11.419], [-4.384, 5.506, 13.232], [0.541, 7.909, 13.24], [2.936, 3.017, 13.243], [4.127, 6.643, 13.249], [-0.805, 4.241, 13.273], [1.739, 5.466, 13.306], [-0.741, 10.367, 13.312], [-2.009, 6.702, 13.32], [0.49, 1.798, 13.321], [2.942, 9.156, 13.33], [2.334, 7.306, 15.297], [1.093, 3.623, 15.28], [6.032, 6.078, 15.271], [-1.354, 8.537, 15.271], [-2.604, 4.852, 15.305], [-1.367, 2.374, 15.282], [3.561, 4.837, 15.298], [-3.821, 7.323, 15.293], [1.101, 9.779, 15.275], [-0.132, 6.081, 15.279], [2.942, 9.156, 17.292], [1.71, 5.463, 17.297], [0.486, 1.765, 17.288], [-0.745, 10.39, 17.286], [-1.978, 6.695, 17.296], [-4.445, 5.466, 17.301], [0.477, 7.926, 17.294], [-0.749, 4.234, 17.296], [4.178, 6.692, 17.299], [2.947, 3.0, 17.297], [1.095, 9.769, 19.291], [-0.134, 6.07, 19.316], [-1.36, 2.392, 19.282], [3.57, 4.852, 19.306], [-3.831, 7.299, 19.317], [-2.591, 4.844, 19.312], [2.32, 7.312, 19.306], [1.113, 3.609, 19.295], [6.026, 6.077, 19.31], [-1.374, 8.541, 19.29]]}, "structure_relaxed_in_r2scan": {"lattice_angstrom": [[6.157, 6.157, 0.0], [-6.157, 6.157, 0.0], [-1.571, 1.258, 35.632]], "species": ["Ta", "Ta", "Ta", "Ta", "Ta", "Pd", "Pd", "Pd", "Pd", "Pd", "Pd", "Pd", "Pd", "Pd", "Pd", "Pd", "Pd", "Pd", "Pd", "Pd", "Si", "Si", "Si", "Si", "Si", "Si", "Si", "Si", "C", "C", "C", "C", "C", "C", "C", "C", "Si", "Si", "Si", "Si", "Si", "Si", "Si", "Si", "C", "C", "C", "C", "C", "C", "C", "C", "Si", "Si", "Si", "Si", "Si", "Si", "Si", "Si", "C", "C", "C", "C", "C", "C", "C", "C", "Si", "Si", "Si", "Si", "Si", "Si", "Si", "Si", "C", "C", "C", "C", "C", "C", "C", "C", "Si", "Si", "Si", "Si", "Si", "Si", "Si", "Si", "C", "C", "C", "C", "C", "C", "C", "C", "Si", "Si", "Si", "Si", "Si", "Si", "Si", "Si", "C", "C", "C", "C", "C", "C", "C", "C", "Si", "Si", "Si", "Si", "Si", "Si", "Si", "Si", "C", "C", "C", "C", "C", "C", "C", "C", "Si", "Si", "Si", "Si", "Si", "Si", "Si", "Si", "C", "C", "C", "C", "C", "C", "C", "C", "Si", "Si", "Si", "Si", "Si", "Si", "Si", "Si", "C", "C", "C", "C", "C", "C", "C", "C", "Si", "Si", "Si", "Si", "Si", "Si", "Si", "Si", "Pd", "Pd", "Pd", "Pd", "Pd", "Pd", "Pd", "Pd", "Pd", "Pd", "Pd", "Pd", "Pd", "Pd", "Pd", "Ta", "Ta", "Ta", "Ta", "Ta", "Pd", "Pd", "Pd", "Pd", "Pd", "Pd", "Pd", "Pd", "Pd", "Pd", "Pd", "Pd", "Pd", "Pd", "Pd", "Ta", "Ta", "Ta", "Ta", "Ta", "Pd", "Pd", "Pd", "Pd", "Pd", "Pd", "Pd", "Pd", "Pd", "Pd"], "cartesian_positions_angstrom": [[-1.661, 1.734, -14.383], [3.285, 4.201, -14.381], [-4.096, 6.671, -14.363], [-0.44, 5.417, -14.348], [0.82, 9.111, -14.351], [-0.433, 11.634, -14.306], [1.994, 6.71, -14.319], [-1.629, 7.896, -14.325], [0.854, 2.897, -14.312], [-2.896, 4.152, -14.281], [1.449, 4.811, -12.503], [-4.814, 4.817, -12.452], [3.838, 6.047, -12.392], [-2.251, 6.012, -12.395], [-1.093, 9.759, -12.394], [-0.955, 3.648, -12.382], [2.731, 8.509, -12.253], [-3.454, 8.392, -12.254], [0.13, 1.154, -12.281], [0.174, 7.338, -12.253], [-1.526, 7.693, -10.498], [4.656, 7.696, -10.436], [1.523, 7.703, -10.347], [1.463, 1.521, -10.338], [-1.843, 4.612, -10.301], [4.312, 4.634, -10.312], [1.845, 4.611, -10.247], [-4.214, 4.583, -10.228], [-1.526, 6.188, -9.279], [-1.542, 9.202, -9.301], [-1.534, 3.043, -9.258], [4.631, 6.177, -9.272], [1.563, 6.18, -9.249], [-4.6, 6.16, -9.24], [1.543, 9.204, -9.215], [1.526, 3.052, -9.244], [-0.001, 6.166, -8.193], [-0.01, 9.232, -8.186], [6.165, 6.152, -8.184], [-0.012, 3.08, -8.174], [-3.072, 9.206, -8.171], [-3.053, 6.173, -8.16], [3.092, 9.207, -8.145], [3.1, 6.172, -8.156], [-0.004, 10.771, -7.093], [-0.0, 4.625, -7.095], [-0.002, 7.697, -7.087], [-3.066, 4.615, -7.084], [3.087, 4.609, -7.095], [0.002, 1.536, -7.084], [-3.072, 7.695, -7.062], [3.088, 7.687, -7.052], [1.541, 10.773, -5.999], [1.541, 4.617, -6.001], [-1.533, 4.62, -5.991], [-1.536, 10.771, -5.993], [1.534, 7.695, -5.989], [1.537, 1.538, -5.989], [-1.531, 7.695, -5.985], [-1.528, 1.536, -5.981], [-1.535, 3.079, -4.898], [-1.537, 6.156, -4.898], [-4.619, 6.154, -4.902], [1.539, 3.08, -4.903], [1.539, 6.154, -4.903], [1.539, 9.236, -4.902], [-1.537, 9.236, -4.899], [4.62, 6.152, -4.898], [0.0, 0.0, -3.81], [0.0, 3.079, -3.81], [-3.079, 3.079, -3.81], [-3.079, 6.157, -3.81], [3.079, 3.079, -3.81], [3.079, 6.157, -3.81], [0.0, 6.157, -3.81], [0.0, 9.236, -3.81], [0.0, 1.539, -2.721], [0.0, 4.618, -2.721], [-3.079, 4.618, -2.721], [-3.079, 7.696, -2.721], [3.079, 4.618, -2.721], [3.079, 7.696, -2.721], [0.0, 7.696, -2.721], [0.0, 10.775, -2.721], [1.539, 10.775, -1.633], [1.539, 1.539, -1.633], [4.618, 7.696, -1.633], [-1.539, 4.618, -1.633], [-1.539, 7.696, -1.633], [4.618, 4.618, -1.633], [1.539, 4.618, -1.633], [1.539, 7.696, -1.633], [-4.618, 6.157, -0.544], [1.539, 3.079, -0.544], [-1.539, 3.079, -0.544], [-1.539, 6.157, -0.544], [-1.539, 9.236, -0.544], [4.618, 6.157, -0.544], [1.539, 6.157, -0.544], [1.539, 9.236, -0.544], [-3.079, 3.079, 0.544], [-3.079, 6.157, 0.544], [0.0, 0.0, 0.544], [0.0, 3.079, 0.544], [0.0, 6.157, 0.544], [0.0, 9.236, 0.544], [3.079, 3.079, 0.544], [3.079, 6.157, 0.544], [-3.079, 4.618, 1.633], [-3.079, 7.696, 1.633], [0.0, 1.539, 1.633], [0.0, 4.618, 1.633], [0.0, 7.696, 1.633], [0.0, 10.775, 1.633], [3.079, 4.618, 1.633], [3.079, 7.696, 1.633], [4.618, 7.696, 2.721], [-1.539, 4.618, 2.721], [-4.618, 4.618, 2.721], [1.539, 1.539, 2.721], [1.539, 4.618, 2.721], [1.539, 7.696, 2.721], [-1.539, 7.696, 2.721], [4.618, 4.618, 2.721], [-1.539, 3.079, 3.81], [-1.539, 6.157, 3.81], [-4.618, 6.157, 3.81], [1.539, 3.079, 3.81], [1.539, 6.157, 3.81], [1.539, 9.236, 3.81], [-1.539, 9.236, 3.81], [4.618, 6.157, 3.81], [0.0, 0.001, 4.909], [0.002, 3.08, 4.903], [-3.076, 3.089, 4.893], [-3.077, 6.154, 4.9], [3.08, 3.086, 4.896], [3.079, 6.152, 4.899], [0.001, 6.158, 4.907], [-0.001, 9.24, 4.902], [3.089, 7.705, 5.963], [-3.077, 7.702, 5.973], [-3.075, 4.618, 5.995], [0.011, 1.547, 6.006], [3.079, 4.615, 5.997], [0.004, 7.707, 5.995], [0.004, 4.613, 6.002], [-0.006, 10.774, 6.004], [-1.551, 1.56, 7.068], [1.569, 7.709, 7.056], [-1.554, 7.721, 7.071], [-4.587, 7.701, 7.084], [1.539, 10.761, 7.085], [-1.533, 4.624, 7.095], [1.543, 4.606, 7.096], [4.61, 4.616, 7.104], [1.573, 6.159, 8.126], [-4.59, 6.141, 8.156], [4.597, 6.18, 8.159], [-1.542, 6.174, 8.149], [-1.557, 3.09, 8.186], [1.578, 9.239, 8.169], [-1.566, 9.248, 8.192], [1.576, 3.076, 8.213], [0.034, 6.557, 9.136], [0.008, 0.302, 9.16], [-0.012, 2.771, 9.225], [0.012, 8.934, 9.216], [-3.058, 6.079, 9.25], [3.074, 6.14, 9.257], [3.08, 9.269, 9.353], [-3.07, 9.252, 9.414], [3.472, 4.804, 11.168], [-2.652, 4.76, 11.195], [-3.734, 7.338, 11.163], [2.313, 7.369, 11.163], [1.011, 9.831, 11.294], [1.054, 3.541, 11.302], [-1.354, 8.541, 11.317], [-1.383, 2.311, 11.314], [-0.157, 5.984, 11.37], [6.005, 6.078, 11.422], [-4.394, 5.488, 13.229], [0.511, 7.896, 13.201], [2.917, 3.003, 13.242], [4.104, 6.627, 13.237], [-0.816, 4.203, 13.22], [1.709, 5.452, 13.271], [-0.755, 10.351, 13.266], [-2.01, 6.694, 13.281], [0.462, 1.762, 13.298], [2.926, 9.13, 13.303], [2.314, 7.296, 15.276], [1.073, 3.611, 15.266], [6.015, 6.064, 15.263], [-1.37, 8.525, 15.25], [-2.611, 4.832, 15.28], [-1.381, 2.362, 15.265], [3.547, 4.828, 15.279], [-3.837, 7.306, 15.277], [1.084, 9.763, 15.255], [-0.15, 6.067, 15.246], [2.929, 9.147, 17.276], [1.698, 5.452, 17.276], [0.474, 1.753, 17.277], [-0.758, 10.382, 17.275], [-1.988, 6.683, 17.277], [-4.457, 5.455, 17.278], [0.467, 7.912, 17.274], [-0.759, 4.223, 17.276], [4.169, 6.681, 17.279], [2.94, 2.989, 17.276], [1.086, 9.765, 19.278], [-0.146, 6.063, 19.289], [-1.377, 2.376, 19.272], [3.561, 4.846, 19.287], [-3.839, 7.29, 19.3], [-2.602, 4.837, 19.298], [2.31, 7.302, 19.286], [1.099, 3.601, 19.275], [6.016, 6.071, 19.306], [-1.379, 8.531, 19.274]]}}], "notes_on_the_results": {"notes": ["the search could add or remove atoms at the chemical potentials given, as if from a reservoir, and the interface energy includes what that gained; had the two crystals been their only source, with pure elements left over, the same cells would give 1.99 J/m², or less if those elements reacted in turn"]}, "run_times": ["structure search with the learned potential PET-MAD (222 atoms): 930 s on 16 vCPUs (AMD EPYC).", "r²SCAN relaxation in our DFT code (222 atoms): 181 s on 16 vCPUs (AMD EPYC).", "r²SCAN single point in our DFT code (222 atoms): 1,338 s on 16 vCPUs (AMD EPYC)."]}